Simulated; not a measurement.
{"formula": "NiCu2Au", "space_group": "Pmmm", "property": "relaxed structure and formation energy", "method": {"name": "r²SCAN", "program": "our DFT code", "known_error": "On alloys and other crystals with few anions or none in our tests, it missed measured formation enthalpies by 0.05 eV per atom and volumes by 1.5% on average. Its competing phases and elements may have used any of our builds. Put on one zero, their energies agreed within 0.13 meV per atom in nine of ten, but about one magnetic run in fifty ended in another state."}, "notes": ["A learned potential took the relaxation's first steps, and DFT finished it. No distortion of lower symmetry was looked for, except any that an order of spins or orbitals brings, so the crystal may be unstable against one.", "The values with spin–orbit coupling rest on a further run, with no atom moved. All the others leave it out. In our tests on six compounds, our DFT code and VASP differed by 0.01 eV per atom on average in the coupling's effect on the formation energy.", "The hull is built from a list of measured and predicted phases of these elements, in the same method. Most of those were relaxed by a learned potential and then loosely by DFT, which in a few left the potential's cell as it was.", "In our tests the cohesive energies of 22 transition metals missed by 0.4 eV per atom on average, and a compound carries its elements' errors in proportion.", "The states at the Fermi level are averaged over about 0.1 eV.", "The formation energy is relative to ferromagnetic fcc Ni, fcc Cu and fcc Au."], "values": {"formation_energy_eV_per_atom": 0.032, "energy_above_hull_meV_per_atom": 66, "cohesive_energy_eV_per_atom": 3.93, "band_gap_eV": 0.0, "states_at_fermi_level_per_eV_per_atom": 0.38, "unenhanced_sommerfeld_coefficient_mJ_per_K2_per_mol_of_atoms": 0.9, "density_g_per_cm3": 12.5, "volume_Å3_per_atom": 12.71, "magnetic_order": "none", "formation_energy_with_spin_orbit_eV_per_atom": 0.021, "band_gap_with_spin_orbit_eV": 0.0, "states_at_fermi_level_with_spin_orbit_per_eV_per_atom": 0.39, "dimensions_of_bonding": 3, "is_polar": false, "nearest_neighbours_Å": {"Cu–Cu": 2.45, "Ni–Cu": 2.49, "Cu–Au": 2.66}, "neighbours": {"Ni": "8 Cu at 2.49 Å, 2 Ni at 2.74 Å and 2 Au at 2.76 Å [cuboctahedron]", "Cu": "4 Cu (1 at 2.45, 2 at 2.74 and 1 at 3.06 Å), 4 Ni at 2.49 Å and 4 Au at 2.66 Å", "Au": "8 Cu at 2.66 Å, 2 Au at 2.74 Å and 2 Ni at 2.76 Å [cuboctahedron]"}, "lowest_mixture_of_other_formulas": [{"formula": "Cu3Au", "space_group": "Pm-3m", "share_of_atoms": 0.5, "formation_energy_eV_per_atom": -0.041, "structure_is_from": "the Materials Project"}, {"formula": "CuAu", "space_group": "P4/mmm", "share_of_atoms": 0.25, "formation_energy_eV_per_atom": -0.055, "structure_is_from": "the Materials Project"}, {"formula": "Ni", "share_of_atoms": 0.25}], "energy_above_that_mixture_meV_per_atom": 66}, "structure": {"cell": {"a": 2.743, "b": 3.364, "c": 5.51}, "sites": [["Ni", "1a", 0, 0, 0], ["Cu", "2t", 0.5, 0.5, 0.2222], ["Au", "1c", 0, 0, 0.5]], "relaxed_in": "r²SCAN", "before_relaxation": {"source": "a calculated one from the Alexandria database", "space_group": "Pmmm", "cell": {"a": 2.765, "b": 3.451, "c": 5.545}, "sites": [["Ni", "1a", 0, 0, 0], ["Cu", "2t", 0.5, 0.5, 0.2229], ["Au", "1c", 0, 0, 0.5]]}}, "notes_on_the_results": {"notes": ["Another structure of this formula, one built by analogy with a form of PdCu₂Au, in space group Fm-3m, lies 32 meV per atom above the crystal.", "No lower state came from starting with parallel or opposed spins."]}, "run_times": {"relaxation_and_ground_state": ["The learned potential PET-OMat, first guess at the structure, which DFT may not use (4 atoms): 8 s on 4 vCPUs (Intel Xeon).", "Our DFT code, r²SCAN single point, 10 runs: from 8 s (4 atoms, 180 k-points, spin-polarised) to 32 s (8 atoms, 320 k-points, spin-polarised, light settings) on 4 vCPUs (Intel Xeon), summing to 2.9 min.", "Our DFT code, r²SCAN relaxation (4 atoms, 700 k-points, 6 steps): 28 s on 4 vCPUs (Intel Xeon).", "Our DFT code, r²SCAN relaxation (4 atoms, 4,212 k-points, 7 steps): 22 s on 16 vCPUs (Intel Xeon).", "Our DFT code, r²SCAN single point with band energies (4 atoms, 800 k-points, bands at 632 k-points): 30 s on 4 vCPUs (Intel Xeon).", "Our DFT code, r²SCAN single point with density of states (4 atoms, 3,402 k-points): 61 s on 4 vCPUs (Intel Xeon).", "Our DFT code, r²SCAN+SOC single point with density of states (4 atoms, 3,402 k-points): 18 s on 16 vCPUs (AMD EPYC).", "Together these used 31 vCPU-minutes."]}}